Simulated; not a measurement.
{"formula": "RuRhCuGe", "space_group": "F-43m", "property": "optical response and colour of a metal", "method": {"name": "r²SCAN", "program": "dft", "known_error": "In our tests on 21 metals, its reflectance near 633 nm missed the measured one by 4 percentage points in the median, but by 19 to 28 in copper, TiN and AuAl₂, and in an earlier test by 38 in VN."}, "notes": ["The spectrum is that of independent particles, without local fields or spin–orbit coupling. The free electrons' damping isn't calculated, but taken as 0.1 eV. The transitions between bands are smeared by 0.1 eV, and their lifetimes, which would smooth peaks and dips, are left out.", "A reflectance is a flat surface's at normal incidence, and the colour is that of its mirror reflection in daylight. They and ε are means over polarisations. The film is free-standing and has that mean ε, and the sunlight is AM1.5G. The sphere is far smaller than the wavelength, and a value for a range is a mean over photon energy.", "r²SCAN puts the filled d bands of Cu too high, so any transitions from them begin too low, in a true metal by some tenths of an eV.", "The lowest plasmon is taken as the first energy at which ε₁ rises through zero with an ε₂ under 2, or under 5 if that zero is sharp. The strongest peak of energy loss can lie far higher. Over 8 eV ε₁ often grazes zero, so the plasmon can be many eV wide, and another zero could have counted. Its energy hasn't been tested against measurement."], "values": {"unscreened_plasma_energy_of_free_electrons_eV": 5.63, "lowest_plasmon_eV": 20.26, "interband_onset_eV": null, "reflectance_percent": {"450 nm": 49, "550 nm": 50, "633 nm": 49, "650 nm": 50}, "permittivity_at_633_nm": {"ε1": 0.96, "ε2": 16}, "interband_ε2": {"0.5 eV": 57, "0.75 eV": 45, "1 eV": 22, "1.25 eV": 20, "1.5 eV": 12, "2 eV": 16, "3 eV": 11, "5 eV": 7.7}, "colour_CIELAB": {"L*": 76, "a*": -1, "b*": 2, "C*": 2}, "sunlight_absorbed_by_an_opaque_piece_percent": 40, "daylight_through_a_10_nm_film_percent": 28, "absorption_of_a_small_sphere_in_water_um2_per_um3": {"400 to 700 nm": 17, "700 to 1350 nm": 7.0}, "mean_interband_ε2_from_800_to_2500_nm": 29}, "structure": {"cell": {"a": 5.93}, "sites": [["Ru", "4a", 0, 0, 0], ["Rh", "4b", 0.5, 0.5, 0.5], ["Cu", "4c", 0.25, 0.25, 0.25], ["Ge", "4d", 0.75, 0.75, 0.75]], "relaxed_in": "r²SCAN", "starting_structure": "a calculated one from the Alexandria database"}, "ground_state": {"method": "r²SCAN", "program": "dft", "energy_above_hull_meV_per_atom": 91, "magnetic_order": "none"}, "notes_on_the_results": {"notes": ["The mean ε₁ first rises through zero at 1.68 eV, but with an ε₂ of 15 that is too damped to count as a plasmon. The lowest zero that is sharp, or has little loss, is the plasmon at 20.26 eV.", "Up to 8 eV, the mean ε₂ of the transitions between bands has local peaks of 18 at 2.1 eV, 9.6 at 5.3 eV and 9.4 at 7.2 eV. It is already over 1 at 0.3 eV, the lowest energy that is looked at, so no onset is given. A clear window, in which it stays under 1 just above the plasmon, is looked for only where the plasmon lies under 5 eV.", "Between 0.5 and 5 eV, a small sphere of it in water absorbs with its most prominent peak at 1.56 eV, where its cross-section for each volume is 14 μm² per μm³ and ε is −4.2 + 12i. By 5 eV that cross-section has risen further, to 45. The sphere's plasmon needs ε₁ near −3.5 and a small ε₂."]}, "run_times": {"this_property": ["r²SCAN single point with independent-particle optics (4 atoms, 11×11×11 k-mesh, 62 bands, k·p interpolation between the k-points): 29 s on 4 vCPUs (AMD EPYC)."]}}